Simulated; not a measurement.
{"title": "On MgCl₂(10-14), one Mg atom takes 1 py", "sort": "ligand addition", "process": "A model of a step in thermal atomic layer etching. Materials and reagents are varied systematically, so this pair needn't be a known or workable etch.", "surface": "MgCl₂(10-14). The reacting atom is one of the top Mg atoms, chosen for its low coordination. It starts with 5 Cl as neighbours, of which no Cl is terminal.", "notation": "Each energy is that of its equation's right side less the left, so it's negative where energy is released. What isn't in square brackets is a gas. py is pyridine.", "series": [{"series": "On chlorides, heavier halides and chlorinated surfaces, a metal atom takes 1 py", "what_changes": "the surface", "here": "MgCl₂(10-14)"}, {"series": "On the (10-14) face of a dichloride of the CdCl₂ type, a metal atom takes 1 py", "what_changes": "the compound", "here": "MgCl₂"}, {"series": "On MgCl₂(10-14), one Mg atom takes 1 of a neutral base", "what_changes": "the ligand", "here": "py"}, {"series": "On MgCl₂(10-14), one Mg atom takes one py after another", "what_changes": "their number", "here": 1}], "method": {"slab": "The slab was cut from the crystal, at r²SCAN+rVV10's lattice, as a stoichiometric and nonpolar one whose ending the learned potential PET-MAD chose. Both its sides were relaxed in r²SCAN+rVV10 before its lowest atoms were held. For this record DFT relaxed all but the 18 held atoms of the slab's 72 (Mg₂₄Cl₄₈), in a periodic cell of 13.03 by 13.03 Å at 113° (1.56 nm²) that is 27.5 Å high.", "dft": "Plane-wave PAW DFT in our DFT code, with a cutoff of 570 eV (around which the plane waves fade out), the Γ point alone, Gaussian smearing of 0.02 eV and a dipole correction. Each gas is one molecule in a box, at the same cutoff. Structures were converged on r²SCAN+rVV10's own forces, to 0.03 eV/Å unless a doubt says otherwise, by our optimiser, in which a learned potential only chooses the next point. Each energy is then a single point with a search for lower electronic states, magnetic ones included. The values in HSE06-D3(BJ), rev-vdW-DF2, RPBE and ωB97M-V are such single points on r²SCAN+rVV10's structures, and not those methods' own minima or saddles. RPBE has no dispersion term, so can put a state that dispersion binds, as it does a large adsorbed molecule, far too high.", "search": "Each changed surface was searched with the potential PET-MAD-S 1.6, learned from r²SCAN without spin, with D3(BJ) added, in 144 to 480 relaxations from random starts, short hot dynamics, ligands placed anew and hops of anions. Only forms in which every ligand is whole and bonded to the reacting atom, and no other metal atom has moved by over 1.6 Å, were counted. Those counts include a deeper search, from new starts and with more moves of anions, for the surface without its Mg atom and 2 Cl. The vacancy was also searched without the limit on moves, which gained 0.1 eV at most. Molecules' shapes and spins were searched with the learned potential OrbMol-v2. DFT relaxed the lowest one or few of each, and its own lowest is given. A lower form may exist.", "crystal": "The bulk crystal is MgCl₂ in the space group R-3m, relaxed in r²SCAN+rVV10, with a 7×7×7 mesh of k-points."}, "known_errors": ["This sort of step hasn't been checked against measurements on surfaces.", "A search with twice the effort and another seed led DFT to a form of one of the changed surfaces over 0.1 eV lower in 11 of 46 repeated cases (by up to 1.33 eV). Those repeats were made without any deeper search. On halides, slabs with 1.5 to 2.1 times the atoms changed 12 cases' energies by 0.076 eV on average (2.1% of their mean size), and by at most 0.22. VASP, on the same structures and where it found the same total moments, changed 26 cases' energies by 0.035 eV on average (1.3% of their mean size), and by at most 0.18. A finer k-mesh changed 24 cases' energies by 0.007 eV on average (0.2% of their mean size), and by at most 0.08.", "With two or more ligands on the atom, one search alone can miss a far lower form. ", "Molecules and crystals passed our check of the changes between like cases, against measured or tabulated enthalpies, which include the vibrations that these energies lack. r²SCAN+rVV10's mean errors, with their shares of the enthalpies' mean size, were 0.17 eV (5%) for 19 sublimations of halides, 0.10 eV (9%) for 13 gaseous dimers and adducts, 0.31 eV (33%) for 9 gas reactions that each exchange two to four F for Cl (half of it from InF₃ alone) and 0.33 eV (35%) for 4 reactions that form gaseous acetylacetonates. In the first two groups its values mostly lie above the enthalpies. On r²SCAN+rVV10's structures the four shares were 4, 8, 50 and 52% in HSE06-D3(BJ); 11, 10, 39 and 46% in rev-vdW-DF2; 43, 42, 41 and 53% in RPBE; 4, 5, 35 and 24% in ωB97M-V.", "Energies are electronic ones, extrapolated to no smearing, with no zero-point, thermal or entropy terms and no spin–orbit coupling. They hold for this slab and coverage, and the slab's size wasn't varied for this case.", "These are differences between minima. No barrier was calculated, nor any decomposition of the ligands, and each gas is the one written molecule, though some would condense or form larger ones."], "values": [{"quantity": "energy to take up the last ligand", "definition": "[the starting surface] + pyridine → [the surface with 1 py on its Mg atom]", "eV": {"r²SCAN+rVV10": -1.27, "HSE06-D3(BJ)": -1.27, "rev-vdW-DF2": -1.17, "RPBE": -0.65, "ωB97M-V": -1.3}, "agreement": "The 4 methods with dispersion agree on the sign, and span 0.13 eV, or 10% of r²SCAN+rVV10's value. RPBE, without dispersion, has the same sign as r²SCAN+rVV10."}, {"quantity": "energy for the atom to leave with its ligands", "definition": "[the surface with 1 py on its Mg atom] → [the surface without its Mg atom and 2 Cl] + MgCl₂(py)", "eV": {"r²SCAN+rVV10": 3.12, "HSE06-D3(BJ)": 3.24, "rev-vdW-DF2": 2.83, "RPBE": 1.48, "ωB97M-V": 3.2}, "agreement": "The 4 methods with dispersion agree on the sign, and span 0.41 eV, or 13% of r²SCAN+rVV10's value. RPBE, without dispersion, has the same sign as r²SCAN+rVV10."}, {"quantity": "energy for the atom to leave as its plain halide", "definition": "[the starting surface] → [the surface without its Mg atom and 2 Cl] + MgCl₂", "eV": {"r²SCAN+rVV10": 3.39, "HSE06-D3(BJ)": 3.48, "rev-vdW-DF2": 3.07, "RPBE": 1.98, "ωB97M-V": 3.39}, "agreement": "The 4 methods with dispersion agree on the sign, and span 0.41 eV, or 12% of r²SCAN+rVV10's value. RPBE, without dispersion, has the same sign as r²SCAN+rVV10."}, {"quantity": "energy of the whole removal from this site", "definition": "[the starting surface] + pyridine → [the surface without its Mg atom and 2 Cl] + MgCl₂(py)", "eV": {"r²SCAN+rVV10": 1.85, "HSE06-D3(BJ)": 1.97, "rev-vdW-DF2": 1.66, "RPBE": 0.82, "ωB97M-V": 1.9}, "agreement": "The 4 methods with dispersion agree on the sign, and span 0.31 eV, or 17% of r²SCAN+rVV10's value. RPBE, without dispersion, has the same sign as r²SCAN+rVV10."}, {"quantity": "energy of the whole removal from the bulk crystal", "definition": "[one Mg atom's share of the bulk crystal] + pyridine → MgCl₂(py)", "eV": {"r²SCAN+rVV10": 1.18, "HSE06-D3(BJ)": 1.27, "rev-vdW-DF2": 1.01, "RPBE": 0.37, "ωB97M-V": 1.21}, "agreement": "The 4 methods with dispersion agree on the sign, and span 0.26 eV, or 22% of r²SCAN+rVV10's value. RPBE, without dispersion, has the same sign as r²SCAN+rVV10."}], "states": {"about": "All of these are r²SCAN+rVV10's, unless a key names another method. An atom's number is its place in the cell, and a bonded neighbour is any atom within about 1.3 times the sum of the covalent radii. A slab's gap and edges are those of the whole thin slab at its k-points, surface states and underside included, so they aren't the material's own. Where a molecule has no bound empty level, its LUMO is a state of its box. The dipole is the whole cell's, and is positive where its positive end is on top. Numbers differ from state to state. Positions are those of the reacting atom, its ligands and their bonded neighbours, or of the atoms around a vacancy, with the vacuum along +z.", "each": [{"state": "the starting surface", "formula": "Mg₂₄Cl₄₈", "bonded_neighbours_Å": {"Mg24": "Cl66 2.39, Cl61 2.39, Cl48 2.44, Cl58 2.56, Cl59 2.56"}, "bonds_that_tie_it_to_the_surface_Å": {"Mg24": [2.39, 2.39, 2.44, 2.56, 2.56]}, "bader_charges_e": {"Mg24": 1.74}, "gap_eV": {"r²SCAN+rVV10": 6.11, "HSE06-D3(BJ)": 6.69}, "band_edges_from_the_vacuum_eV": {"r²SCAN+rVV10": {"highest_filled": -7.84, "lowest_empty": -1.73}, "HSE06-D3(BJ)": {"highest_filled": -8.43, "lowest_empty": -1.74}}, "dipole_e_Å": 0.01, "positions_Å": "Mg24 9.83 1.74 13.87; Cl48 9.98 1.96 11.45; Cl58 9.31 4.24 13.98; Cl59 12.34 2.24 13.98; Cl61 10.53 -0.49 14.39; Cl66 7.51 1.51 14.39"}, {"state": "the surface with 1 py on its Mg atom", "formula": "Mg₂₄C₅H₅NCl₄₈", "other_starts_relaxed_by_dft_lie_higher_by_eV": [0.16], "bonded_neighbours_Å": {"Mg24": "N73 2.16, Cl61 2.44, Cl66 2.44, Cl48 2.57, Cl59 2.61, Cl58 2.61"}, "bonds_that_tie_it_to_the_surface_Å": {"Mg24": [2.44, 2.44, 2.57, 2.61, 2.61]}, "ligands'_bonds_to_metal_atoms_Å": ["py: N73–Mg24 2.16"], "rise_from_its_starting_place_Å": 0.33, "bader_charges_e": {"Mg24": 1.74, "N73": -1.39, "sum over the ligands": 0.02}, "gap_eV": {"r²SCAN+rVV10": 4.68, "HSE06-D3(BJ)": 5.64}, "band_edges_from_the_vacuum_eV": {"r²SCAN+rVV10": {"highest_filled": -6.83, "lowest_empty": -2.14}, "HSE06-D3(BJ)": {"highest_filled": -7.4, "lowest_empty": -1.76}}, "dipole_e_Å": 0.89, "positions_Å": "Mg24 9.91 1.86 14.20; Cl48 9.99 1.98 11.63; Cl58 9.25 4.38 13.97; Cl59 12.48 2.24 13.97; Cl61 10.56 -0.49 14.36; Cl66 7.49 1.54 14.36; N73 10.18 2.27 16.30; C74 10.87 3.32 16.75; C75 11.05 3.59 18.10; C76 10.48 2.72 19.02; C77 9.76 1.63 18.57; C78 9.63 1.44 17.20; H79 11.30 3.97 16.00; H80 11.62 4.45 18.41; H81 10.59 2.90 20.09; H82 9.30 0.93 19.25; H83 9.08 0.60 16.80"}, {"state": "pyridine", "formula": "C₅H₅N", "bader_charges_e": {"N1": -1.24}}, {"state": "the surface without its Mg atom and 2 Cl", "formula": "Mg₂₃Cl₄₆", "bonded_neighbours_Å": {"Cl46": "Mg20 2.39, Mg17 2.39", "Cl63": "Mg23 2.30, Mg17 2.50", "Cl57": "Mg15 2.29, Mg20 2.50", "Mg17": "Cl46 2.39, Cl63 2.50, Cl49 2.51, Cl56 2.58, Cl44 2.59, Cl32 2.61", "Mg23": "Cl63 2.30, Cl62 2.34, Cl56 2.39, Cl54 2.40", "Mg15": "Cl57 2.29, Cl59 2.34, Cl47 2.39, Cl58 2.40", "Cl56": "Mg23 2.39, Mg14 2.50, Mg17 2.58", "Mg14": "Cl44 2.46, Cl31 2.47, Cl40 2.47, Cl56 2.50, Cl41 2.53, Cl54 2.54"}, "gap_eV": {"r²SCAN+rVV10": 5.61, "HSE06-D3(BJ)": 6.21}, "dipole_e_Å": 0.23, "positions_Å": "Mg14 6.40 6.47 11.41; Mg15 13.34 -0.01 13.90; Mg17 9.42 4.27 11.63; Mg23 6.79 4.21 13.86; Cl46 9.98 1.95 11.47; Cl56 6.86 4.01 11.48; Cl57 12.39 2.07 14.11; Cl63 9.07 4.16 14.10"}, {"state": "MgCl₂(py)", "formula": "MgC₅H₅NCl₂", "bonded_neighbours_Å": {"Mg1": "N4 2.10, Cl3 2.22, Cl2 2.22"}, "bader_charges_e": {"Mg1": 1.71, "Cl2": -0.87, "Cl3": -0.87, "N4": -1.42}, "homo_lumo_gap_eV": {"r²SCAN+rVV10": 3.88, "HSE06-D3(BJ)": 4.91}, "positions_Å": "Mg1 9.95 7.78 8.51; Cl2 11.93 8.36 9.34; Cl3 8.59 6.11 8.02; N4 8.97 9.56 7.98; C5 7.73 9.53 7.45; C6 7.05 10.68 7.08; C7 7.67 11.91 7.28; C8 8.94 11.95 7.83; C9 9.56 10.75 8.17; H10 7.31 8.54 7.32; H11 6.06 10.60 6.66; H12 7.16 12.82 7.00; H13 9.46 12.88 7.99; H14 10.55 10.72 8.60"}, {"state": "MgCl₂", "formula": "MgCl₂", "bonded_neighbours_Å": {"Mg1": "Cl3 2.17, Cl2 2.17"}, "bader_charges_e": {"Mg1": 1.7, "Cl3": -0.85}}]}, "run_times": ["r²SCAN+rVV10 relaxation in our DFT code, with the learned potential PET-MAD choosing the steps, 5 runs (69 to 83 atoms): 32 to 188 s each on 16 vCPUs (AMD EPYC, Intel Xeon).", "r²SCAN+rVV10 single point in our DFT code, with a search for lower electronic states, 5 runs (69 to 83 atoms): 41 to 123 s each on 16 vCPUs (AMD EPYC).", "search for low forms with the learned potential PET-MAD and D3(BJ), 5 runs (69 to 83 atoms): 631 to 1,214 s each on 16 vCPUs (AMD EPYC, Intel Xeon).", "search for low forms with the learned potential PET-MAD and D3(BJ) (72 atoms): 711 s on 32 vCPUs (AMD EPYC).", "rev-vdW-DF2 single point in our DFT code, with a search for lower electronic states, 4 runs (69 to 83 atoms): 30 to 55 s each on 16 vCPUs (AMD EPYC).", "RPBE single point in our DFT code, with a search for lower electronic states, 4 runs (69 to 83 atoms): 20 to 46 s each on 16 vCPUs (AMD EPYC, Intel Xeon).", "HSE06-D3(BJ) single point in our DFT code, with a search for lower electronic states, 3 runs (69 to 72 atoms): 12 to 16 s each on one H200.", "ωB97M-V single point in our DFT code, with a search for lower electronic states, 3 runs (69 to 72 atoms): 26 to 29 s each on one H200.", "HSE06-D3(BJ) single point in our DFT code, with a search for lower electronic states (83 atoms): 233 s on 16 vCPUs (AMD EPYC).", "ωB97M-V single point in our DFT code, with a search for lower electronic states (83 atoms): 1,093 s on 16 vCPUs (Intel Xeon).", "search for a molecule's low forms with the learned potential OrbMol-v2, 3 runs (3 to 14 atoms): 8 to 45 s each on 8 vCPUs (AMD EPYC, Intel Xeon).", "r²SCAN+rVV10 relaxation of a molecule in our DFT code, with the learned potential OrbMol-v2 choosing the steps, 3 runs (3 to 14 atoms): 14 to 208 s each on 16 vCPUs (AMD EPYC, Intel Xeon).", "r²SCAN+rVV10 single point of a molecule in our DFT code, with a search for lower electronic states, 3 runs (3 to 14 atoms): 36 to 100 s each on 8 vCPUs (AMD EPYC).", "rev-vdW-DF2 single point of a molecule in our DFT code, with a search for lower electronic states, 3 runs (3 to 14 atoms): 24 to 68 s each on 8 vCPUs (AMD EPYC, Intel Xeon).", "RPBE single point of a molecule in our DFT code, with a search for lower electronic states, 3 runs (3 to 14 atoms): 12 to 80 s each on 8 vCPUs (AMD EPYC, Intel Xeon).", "HSE06-D3(BJ) single point of a molecule in our DFT code, with a search for lower electronic states, 2 runs (3 to 11 atoms): 25 to 37 s each on 8 vCPUs (AMD EPYC).", "ωB97M-V single point of a molecule in our DFT code, with a search for lower electronic states, 2 runs (3 to 11 atoms): 52 to 92 s each on 8 vCPUs (AMD EPYC).", "HSE06-D3(BJ) single point of a molecule in our DFT code, with a search for lower electronic states (14 atoms): 62 s on 16 vCPUs (Intel Xeon).", "ωB97M-V single point of a molecule in our DFT code, with a search for lower electronic states (14 atoms): 78 s on 16 vCPUs (AMD EPYC).", "r²SCAN+rVV10 single point of the bulk crystal in our DFT code, with a search for lower electronic states (3 atoms): 4 s on 16 vCPUs (AMD EPYC).", "rev-vdW-DF2 single point of the bulk crystal in our DFT code, with a search for lower electronic states (3 atoms): 4 s on 16 vCPUs (AMD EPYC).", "RPBE single point of the bulk crystal in our DFT code, with a search for lower electronic states (3 atoms): 4 s on 16 vCPUs (AMD EPYC).", "HSE06-D3(BJ) single point of the bulk crystal in our DFT code, with a search for lower electronic states (3 atoms): 69 s on 16 vCPUs (AMD EPYC).", "ωB97M-V single point of the bulk crystal in our DFT code, with a search for lower electronic states (3 atoms): 16 s on one H200."]}